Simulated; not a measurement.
{"title": "HI breaking the last Si–Si back bond of (*Si)SiI₃, on Si(111), with one H on each top Si atom", "sort": "cleavage of the last back bond", "process": "chemical etching, by neutral molecules or atoms in a vacuum, with no ions, light or solvent", "equation": "(*Si)SiI₃ + HI(g) → *SiH + SiI₄(g)", "notation": "A star marks an atom that is bound to the rest of the solid, a dot a dangling bond, and (g) one molecule or atom in the gas.", "surface": "Si(111), with one H on each top Si atom. In place of one H, a further Si atom with I, I and I was bound to the surface.", "molecules": ["HI, hydrogen iodide"], "series": [{"series": "A molecule breaks one of a surface atom's bonds (the proton's relay: none; the surface: Si(111), with one H on each top Si atom; the site: 1; the bond: to *Si (a back bond); the atom's end groups: I₃; the atom's bonds to the solid: 1; the added atom: Si)", "what_changes": "the etchant", "here": "HI"}, {"series": "A molecule breaks one of a surface atom's bonds (the etchant: HX; the proton's relay: none; the surface: Si(111), with one H on each top Si atom; the site: 1; the bond: to *Si (a back bond); the atom's end groups: X₃; the atom's bonds to the solid: 1; the added atom: Si)", "what_changes": "the halogen X", "here": "I"}], "method": {"slab": "The slab was cut from the bulk crystal, with 3 bilayers and an H-capped back. The lowest bilayer and its H are held. For this record DFT relaxed all but the 27 held atoms of the slab's 75 (Si₅₅H₁₇I₃), in a periodic cell of 11.53 by 11.53 Å at 120° (1.15 nm²) that is 27.5 Å high. The cell's sides and the held atoms' places were set beforehand, with our DFT code, another plane-wave PAW code.", "dft": "Plane-wave PAW DFT in VASP 6.6.1, with a cutoff of 500 eV, a 2×2 mesh of k-points shifted from Γ by 0.5 and 0.5 of a step, Gaussian smearing of 0.01 eV and a dipole correction. Each gas is one molecule in a box, at the same cutoff. The PAW datasets are VASP's H_GW, I and Si, whose projectors are applied in real space on slabs. Structures were converged on r²SCAN+rVV10's own forces, to 0.03 eV/Å unless a doubt says otherwise, by our optimiser, in which a learned potential only chooses the next point. Each energy is then a single point from a fresh start, with its total moment held at a whole number. Where a closed shell on a slab had orbitals that polarise easily, or a narrow gap, a start with opposed moments was tried too, and a triplet if that won, if the gap was narrow or, in r²SCAN+rVV10, if one atom had filled and empty levels close together. A molecule with a small gap was tried at other total moments. Other methods began from r²SCAN+rVV10's moments, and on a slab kept an open shell's total. The lowest state is given, and that search can miss a lower one. The values in HSE06-D3(BJ), rev-vdW-DF2 and RPBE are such single points on r²SCAN+rVV10's structures, and not those methods' own minima or saddles. RPBE has no dispersion term, so can put a state that dispersion binds, as it does a large adsorbed molecule, far too high. Short launches in RPBE start each run, seed its spins, and print the charges of r²SCAN+rVV10's orbitals, which they then hold still. Their energies and forces, of which VASP can warn, aren't used. HSE06's exact exchange is on VASP's coarser grid (PRECFOCK = Fast), which by an estimate puts about 1% of such cases off by 0.02 to 0.05 eV, or over 10% of a small value.", "search": "Paths were searched with the potential PET-MAD (PET-MAD-S 1.6, learned from r²SCAN without spin), with D3(BJ) added. From 1 choice of reacting atoms it relaxed 284 poses with the bonds half made, tried to climb from 2 of them to saddles, and drove the bonds from 78 other starts, and found 2 paths, repeats included. 3 of the lowest paths were then tried in DFT. A path, or another reaction altogether, may exist. Beside those counts, a second search from 22 new starts, with another learned potential, offered DFT two further paths. The lowest product was also sought by a second search, from new starts.", "zero_point_terms": "They are harmonic, from the vibrations of 10 atoms at and around the reacting bonds, with all the others held. DFT's are from central differences of 0.03 Å, which soften the turning of an X–H, so that a free H₂'s or HF's reads up to about 200i cm⁻¹. "}, "known_errors": ["Where 17 saddles from the same search were set against experiments, mostly for small molecules on silicon and metals, r²SCAN+rVV10's energy from the gas was off by 0.38 eV on average (70% of their mean size), and too low in 16. Against seven measured activation energies of eliminations from silanes, halodisilanes and germanes in the gas, r²SCAN+rVV10 with zero-point terms was off by 0.18 eV on average (8%), and missed our mark on the changes between like reactions (0.28 eV off, or about 100% of their mean size). On those molecules ωB97M-V (7%) and CCSD(T) (5%) met our marks. The highest step of one atom's removal didn't predict the measured activation energies of eight whole etches of Si and SiO₂, and missed our mark. Three of those, all by halogens or their atoms, had a stage for which no path to a stable product was found, and the other five were off by 0.8 eV on average (about 80%). These checks, and any counts of repeated searches, are from calculations in our DFT code, another code. The quickest 26 of 28 steps that were searched afresh in both codes had the same sort of outcome, though in one a search found only a part of the path. Their r²SCAN+rVV10 barriers and other energies differed by a mean 0.018 eV (under 2%), and by at most 0.05 eV but for two reaction energies (0.13 and 0.28 eV), whose searches probably found different products. The other 2 weren't compared.", "In a random 44 steps with a whole barrier, a harder search from another seed moved that by a mean 0.04 eV (3%), and lowered no highest saddle by over 0.05 eV, but in two it found only a barrier 0.3 or 0.5 eV (5 or 48%) higher. Of eight with a partial or stray path, it lowered one by 1.05 eV (75% of those barriers' mean). Of 11 with no barrier, it gave a saddle in one. ", "Energies are electronic ones, extrapolated to no smearing, with no zero-point, thermal or entropy terms and no spin–orbit coupling. They hold for this slab and coverage, and the slab's size wasn't varied for this case."], "reacting_bonds": {"mechanism_searched": "The reacting Si atom gains I, and the Si atom from which it parts gains H.", "where_the_product's_search_began": "directly", "bonds_to_form": ["Si72–I76", "Si46–H77"], "bonds_to_break": ["I76–H77", "Si72–Si46"]}, "outcome": "No path for this step was found, so the barrier is unknown. The search ended thus: “It reacted in another way first.” The product is the lowest that a separate search with the potential found, relaxed by DFT.", "values": [{"quantity": "barrier", "definition": "No path was found.", "eV": null}, {"quantity": "adsorption energy", "definition": "The energy of the adsorbed complex less that of the reactants apart. It's negative where the gas binds, before it reacts. Only places near the reacting sites were searched.", "eV": {"r²SCAN+rVV10": -0.23, "HSE06-D3(BJ)": -0.35, "rev-vdW-DF2": -0.27, "RPBE": 0.07}, "agreement": "The slab's 3 methods with dispersion agree on the sign, and span 0.12 eV, or 52% of r²SCAN+rVV10's value. RPBE, without dispersion, has the opposite sign to r²SCAN+rVV10.", "zero_point_term_to_add_eV": {"r²SCAN+rVV10": 0.02}}, {"quantity": "reaction energy", "definition": "The energy of the products apart less that of the reactants apart. It's negative where the step releases energy.", "eV": {"r²SCAN+rVV10": -0.35, "HSE06-D3(BJ)": 0.08, "rev-vdW-DF2": -0.2, "RPBE": -1.09}, "agreement": "The slab's 3 methods with dispersion disagree on the sign, and span 0.43 eV, or 123% of r²SCAN+rVV10's value. RPBE, without dispersion, has the same sign as r²SCAN+rVV10.", "zero_point_term_to_add_eV": {"r²SCAN+rVV10": 0.07}}], "states": {"about": "All of these are r²SCAN+rVV10's, unless a key names another method. An atom's number is its place in the cell, and a bonded neighbour is any atom within about 1.3 times the sum of the covalent radii, which at a saddle can be a mere contact. Energies count from the surface before the step, with any arriving gas far away. Stiff vibrations are the harmonic ones above 1300 cm⁻¹, of the atoms around the reacting bonds alone. A slab's gap and edges are those of the whole thin slab at its k-points, surface states and underside included, so they aren't the material's own. Those points omit Γ, so they can overstate even the slab's gap, and serve only to compare states. Where a molecule has no bound empty level, its LUMO is a state of its box. The dipole is the whole cell's, and is positive where its positive end is on top. Bader's charges are left out where their basins were doubtful, and on a slab with covalent bonds between like atoms, where their signs can mislead. Hirshfeld's are on another scale, and are usually several times smaller. ", "in_order": [{"state": "the surface before the step", "is": "a minimum", "lengths_Å": {"Si72–Si46": 2.38}, "bonded_neighbours_Å": {"Si46": "Si43 2.36, Si45 2.36, Si37 2.36, Si72 2.38", "Si72": "Si46 2.38, I75 2.46, I74 2.46, I73 2.46"}, "hirshfeld_charges_e": {"Si46": 0.0, "Si72": 0.15}, "gap_eV": {"r²SCAN+rVV10": 1.43, "HSE06-D3(BJ)": 1.85}, "band_edges_from_the_vacuum_eV": {"r²SCAN+rVV10": {"highest_filled": -5.29, "lowest_empty": -3.86}, "HSE06-D3(BJ)": {"highest_filled": -5.55, "lowest_empty": -3.69}}, "dipole_e_Å": -0.14}, {"state": "the arriving gas", "is": "a molecule of HI", "lengths_Å": {"I76–H77": 1.61}, "stiff_vibrations_per_cm": [2345], "bonded_neighbours_Å": {"I76": "H77 1.61", "H77": "I76 1.61"}, "hirshfeld_charges_e": {"I76": -0.04, "H77": 0.04}, "homo_lumo_gap_eV": {"r²SCAN+rVV10": 5.61, "HSE06-D3(BJ)": 6.2}}, {"state": "the adsorbed complex", "is": "a minimum off the path, the lowest that was found with the gas whole, which may lie at another site", "energy_eV": -0.23, "lengths_Å": {"I76–H77": 1.62, "H77–I74": 2.79, "I76–H70": 3.31}, "stiff_vibrations_per_cm": [2199], "bonded_neighbours_Å": {"H70": "Si53 1.49", "I74": "Si72 2.48", "I76": "H77 1.62", "H77": "I76 1.62"}, "hirshfeld_charges_e": {"H70": -0.07, "I74": 0.02, "I76": -0.03, "H77": 0.01}, "gap_eV": {"r²SCAN+rVV10": 1.43, "HSE06-D3(BJ)": 1.85}, "dipole_e_Å": -0.2}, {"state": "the surface after the step", "is": "a minimum", "lengths_Å": {"Si46–H77": 1.49}, "stiff_vibrations_per_cm": [2145], "bonded_neighbours_Å": {"Si46": "H77 1.49, Si37 2.34, Si45 2.35, Si43 2.35", "H77": "Si46 1.49"}, "hirshfeld_charges_e": {"Si46": 0.06, "H77": -0.07}, "gap_eV": {"r²SCAN+rVV10": 1.43, "HSE06-D3(BJ)": 1.85}, "band_edges_from_the_vacuum_eV": {"r²SCAN+rVV10": {"highest_filled": -5.05, "lowest_empty": -3.62}, "HSE06-D3(BJ)": {"highest_filled": -5.3, "lowest_empty": -3.45}}, "dipole_e_Å": 0.0}, {"state": "the leaving gas", "is": "a molecule of SiI₄", "lengths_Å": {"Si72–I76": 2.44}, "bonded_neighbours_Å": {"Si72": "I75 2.44, I74 2.44, I76 2.44, I73 2.44", "I76": "Si72 2.44"}, "hirshfeld_charges_e": {"Si72": 0.17, "I76": -0.04}, "homo_lumo_gap_eV": {"r²SCAN+rVV10": 3.63, "HSE06-D3(BJ)": 4.26}}]}, "structures": {"about": "Positions in Å of the reacting groups and the atoms that hold them, with the vacuum along +z. The minima and saddles are r²SCAN+rVV10's. The slab is periodic in its plane, so two bonded atoms may be printed a cell apart.", "the surface before the step": "Si37 5.77 5.55 13.82; Si43 1.92 5.55 13.82; Si45 3.85 2.21 13.82; Si46 3.85 4.44 14.62; Si72 3.84 4.44 17.00; I73 3.83 6.71 17.96; I74 1.88 3.31 17.97; I75 5.80 3.31 17.96", "the surface after the step": "Si37 5.77 5.55 13.76; Si43 1.92 5.55 13.76; Si45 3.85 2.22 13.76; Si46 3.85 4.44 14.52; H77 3.85 4.44 16.02"}, "run_times": ["relaxations with the learned potential PET-MAD and D3(BJ) (75 atoms): 30 s on 8 vCPUs (AMD EPYC).", "r²SCAN+rVV10 relaxation in VASP, with the learned potential PET-MAD choosing the steps, 2 runs (75 atoms): 480 to 509 s each on 16 vCPUs (AMD EPYC, Intel Xeon).", "r²SCAN+rVV10 single point in VASP, after a rough start in RPBE, 11 runs (72 to 77 atoms): 228 to 354 s each on 32 vCPUs (AMD EPYC, Intel Xeon).", "search for the step's paths with the learned potential PET-MAD and D3(BJ), 2 runs (77 atoms): 3,618 to 5,609 s each on 16 vCPUs (AMD EPYC).", "starts for a second search with the learned potential PET-MAD and D3(BJ), 2 runs (77 atoms): 85 to 132 s each on 8 vCPUs (AMD EPYC, Intel Xeon).", "searches for saddles and their ends with a learned potential, and not DFT, 2 runs (77 atoms): 101 to 116 s each on one shared H100.", "single points on a second search's paths with the learned potential PET-MAD and D3(BJ), 2 runs (77 atoms): 88 to 92 s each on 4 vCPUs (AMD EPYC, Intel Xeon).", "r²SCAN+rVV10 relaxation in VASP, with the learned potential PET-MAD choosing the steps, 9 runs (72 to 77 atoms): 209 to 581 s each on 32 vCPUs (AMD EPYC, Intel Xeon).", "r²SCAN+rVV10 relaxation of a molecule in VASP, with the learned potential PET-MAD choosing the steps, 3 runs (2 to 5 atoms): 52 to 175 s each on 8 vCPUs (AMD EPYC, Intel Xeon).", "r²SCAN+rVV10 single point of a molecule in VASP, after a rough start in RPBE, 3 runs (2 to 5 atoms): 125 to 718 s each on 8 vCPUs (AMD EPYC, Intel Xeon).", "r²SCAN+rVV10 search for saddles and their ends in VASP, with the learned potential PET-MAD choosing the steps, 2 runs (77 atoms): 24,191 to 36,441 s each on 32 vCPUs (AMD EPYC).", "search for the lowest product with the learned potential PET-MAD and D3(BJ) (77 atoms): 99 s on 16 vCPUs (AMD EPYC).", "first guesses at the step's saddles with the learned potential PET-MAD and D3(BJ) (77 atoms): 113 s on 16 vCPUs (AMD EPYC).", "relaxations with a learned potential, and not DFT (72 atoms): 16 s on one shared H100.", "checks of the proposed structures with the learned potential PET-MAD and D3(BJ) (77 atoms): 34 s on 8 vCPUs (AMD EPYC).", "rev-vdW-DF2 single point of a molecule in VASP, after a rough start in RPBE, 2 runs (2 to 5 atoms): 33 to 988 s each on 8 vCPUs (AMD EPYC).", "RPBE single point of a molecule in VASP, after a rough start in RPBE, 2 runs (2 to 5 atoms): 17 to 427 s each on 8 vCPUs (AMD EPYC, Intel Xeon).", "HSE06-D3(BJ) single point of a molecule in VASP, after a rough start in RPBE, 2 runs (2 to 5 atoms): 26 to 33 s each on 8 vCPUs (AMD EPYC, Intel Xeon).", "rev-vdW-DF2 single point in VASP, after a rough start in RPBE, 4 runs (72 to 77 atoms): 170 to 394 s each on 16 vCPUs (AMD EPYC, Intel Xeon).", "RPBE single point in VASP, after a rough start in RPBE, 4 runs (72 to 77 atoms): 156 to 296 s each on 16 vCPUs (AMD EPYC, Intel Xeon).", "HSE06-D3(BJ) single point in VASP, after a rough start in RPBE, 4 runs (72 to 77 atoms): 888 to 1,611 s each on 32 vCPUs (AMD EPYC, Intel Xeon).", "r²SCAN+rVV10 force constants by finite differences in VASP, 4 runs (72 to 77 atoms): 2,039 to 4,925 s each on 32 vCPUs (AMD EPYC, Intel Xeon).", "r²SCAN+rVV10 force constants by finite differences in VASP, 2 runs (2 to 5 atoms): 300 to 677 s each on 8 vCPUs (AMD EPYC)."]}